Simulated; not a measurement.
{"formula": "MoCrB", "space_group": "Pnma", "property": "relaxed structure and formation energy", "method": {"name": "r²SCAN", "program": "dft", "known_error": "On alloys and other crystals with few anions or none in our tests, it missed measured formation enthalpies by 0.05 eV per atom and volumes by 1.5% on average. Its competing phases and elements may have used any of our builds. Put on one zero, their energies agreed within 0.13 meV per atom in nine of ten, but about one magnetic run in fifty ended in another state."}, "notes": ["A learned potential took the relaxation's first steps, and DFT finished it. No distortion of lower symmetry was looked for, except any that an order of spins or orbitals brings, so the crystal may be unstable against one.", "The hull is built from a list of measured and predicted phases of these elements, in the same method. Most of those were relaxed by a learned potential and then loosely by DFT, which in a few left the potential's cell as it was.", "In our tests the cohesive energies of 22 transition metals missed by 0.4 eV per atom on average, and a compound carries its elements' errors in proportion.", "The states at the Fermi level are averaged over about 0.1 eV.", "The formation energy is relative to bcc Mo, antiferromagnetic bcc Cr and α-rhombohedral B.", "Our list of phases has no other structure of this formula, so none was compared.", "r²SCAN puts the magnetic metals Cr, Fe and Co too low in energy beside many of their compounds, so one that has been made can seem unstable, most of all where that element is among its competing phases. In our tests, the formation energies of CoSb, Co₂P, Zr₂Co, HfCo₂, FeGe, FeSi and Cr₃Si lay about 0.1 to 0.2 eV per atom above measured ones, but those of Pt's alloys with Cr or Fe (CrPt₃, FePt, FePt₃ and Fe₃Pt) lay about as far below."], "structure": {"cell": {"a": 5.891, "b": 3.049, "c": 7.114}, "sites": [["Mo", "4c", 0.0319, 0.25, 0.1712], ["Cr", "4c", 0.138, 0.25, 0.5569], ["B", "4c", 0.2628, 0.25, 0.8591]], "relaxed_in": "r²SCAN", "before_relaxation": {"source": "a calculated one from the Open Quantum Materials Database", "space_group": "Pnma", "cell": {"a": 5.91, "b": 3.061, "c": 7.147}, "sites": [["Mo", "4c", 0.0299, 0.25, 0.1712], ["Cr", "4c", 0.1377, 0.25, 0.556], ["B", "4c", 0.2634, 0.25, 0.8574]]}}, "values": {"formation_energy_eV_per_atom": -0.322, "energy_above_hull_meV_per_atom": 35, "cohesive_energy_eV_per_atom": 5.42, "band_gap_eV": 0.0, "states_at_fermi_level_per_eV_per_atom": 0.62, "unenhanced_sommerfeld_coefficient_mJ_per_K2_per_mol_of_atoms": 1.47, "density_g_per_cm3": 8.25, "volume_Å3_per_atom": 10.65, "magnetic_order": "none", "dimensions_of_bonding": 3, "is_polar": false, "nearest_neighbours_Å": {"Cr–B": 2.15, "Mo–B": 2.32}, "neighbours": {"Mo": "5 B (2 at 2.32, 2 at 2.36 and 1 at 2.60 Å), 6 Cr at 2.60 to 2.83 Å and 6 Mo (2 at 2.90, 2 at 3.05 and 2 at 3.15 Å)", "Cr": "4 B (2 at 2.15, 1 at 2.27 and 1 at 2.29 Å), 4 Cr (2 at 2.37 and 2 at 3.05 Å) and 6 Mo at 2.60 to 2.83 Å [CrB₄ tetrahedron, angles 90 to 122°]", "B": "4 Cr (2 at 2.15, 1 at 2.27 and 1 at 2.29 Å) and 5 Mo (2 at 2.32, 2 at 2.36 and 1 at 2.60 Å)"}, "lowest_mixture_of_other_formulas": [{"formula": "Mo2CrB2", "space_group": "P4/mbm", "share_of_atoms": 0.833, "formation_energy_eV_per_atom": -0.428, "structure_is_from": "the Materials Project"}, {"formula": "Cr", "share_of_atoms": 0.167}], "energy_above_that_mixture_meV_per_atom": 35}, "notes_on_the_results": {"notes": ["The relaxed crystal is itself among the listed phases, one from OQMD.", "No lower state came from starting with parallel or opposed spins."]}, "run_times": {"relaxation_and_ground_state": ["The learned potential PET-OMat, first guess at the structure, which DFT may not use (12 atoms): 9 s on 4 vCPUs (AMD EPYC).", "r²SCAN single point, 6 runs (12 atoms): from 11 s (400 k-points, light settings) to 19 s (660 k-points) on 4 vCPUs (AMD EPYC), summing to 82 s.", "r²SCAN single point, 17 runs (spin-polarised, light settings): from 7 s (12 atoms, 360 k-points) to 52 s (24 atoms, 160 k-points) on 16 vCPUs (AMD EPYC), summing to 5.2 min.", "r²SCAN relaxation, 3 runs (12 atoms): from 9 s (288 k-points, 6 steps) to 38 s (270 k-points, spin-polarised, 9 steps) on 16 vCPUs (AMD EPYC), summing to 79 s.", "r²SCAN single point with band energies (12 atoms, 360 k-points, bands at 318 k-points): 10 s on 16 vCPUs (AMD EPYC).", "Together these used 1.9 vCPU-hours."]}}